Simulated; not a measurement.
{"formula": "K3NaAg2H6", "space_group": "P-3m1", "property": "Bader charges", "method": {"name": "r²SCAN, with Bader's analysis of the density", "program": "our DFT code", "known_error": "In our tests on over 100 crystals, our DFT code's and VASP's mean charges of an element differed by 0.01 e in the median, and by about 0.3 e at most, in perchlorates, where our DFT code's match a calculation with all the electrons."}, "notes": ["A Bader charge is not an oxidation state: in a salt it's usually smaller, and in an alloy it also counts how the atoms share the space.", "Our own script averages the atoms' charges, and gives any maximum of the density on a bond between two like atoms of a non-metal or metalloid to those atoms.", "The remaining notes are on the crystal's structure and ground state.", "The gap in r²SCAN is typically 20 to 30% too narrow, by our tests."], "structure": {"cell": {"a": 6.131, "c": 7.074}, "sites": [["K", "1a", 0, 0, 0], ["K", "2d", "1/3", "2/3", 0.2861], ["Na", "1b", 0, 0, 0.5], ["Ag", "2d", "1/3", "2/3", 0.7347], ["H", "6i", 0.1676, 0.8324, 0.7234]], "relaxed_in": "r²SCAN", "starting_structure": "a calculated one from the Alexandria database"}, "values": {"mean_charges_e": {"K": 0.8, "Na": 0.84, "Ag": -0.05, "H": -0.53}, "mean_basin_volumes_Å3": {"K": 23.5, "Na": 10.4, "Ag": 33.5, "H": 13.7}}, "ground_state": {"method": "r²SCAN", "program": "our DFT code", "energy_above_hull_meV_per_atom": 47, "magnetic_order": "none"}, "run_times": {"this_property": ["Our DFT code, r²SCAN single point with Bader charges (12 atoms, 180 k-points): 14 s on 4 vCPUs (Intel Xeon)."]}}